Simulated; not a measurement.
{"formula": "Ba3CoSb2O9", "space_group": "P6_3/mmc", "property": "electric field gradients and quadrupole couplings", "method": {"name": "r²SCAN+U (U = 2.3 eV on Co)", "program": "dft", "known_error": "In our tests on 74 crystals, none a known magnet or with a U, 83 quadrupole couplings lay typically 10% from the measured ones, but small ones can be far off, and in four salts with nearly degenerate d orbitals Fe's Mössbauer splittings were mostly 1.6 to 3 times too large."}, "notes": ["The gradients are for atoms at rest. Vzz is the tensor's principal value of largest size. A coupling is the size of eQVzz/h, for the isotope's tabulated quadrupole moment Q (Stone, IAEA, INDC(NDS)-0833, 2021). A site's number counts its element's sites in the structure's order.", "Spin–orbit coupling is left out, which can move the gradients at and beside Sb. In our tests it moved some heavy elements' by next to nothing, and Bi's in Bi₂Se₃ by over half.", "The gradients are those of the magnetic state, whose order, uneven filling of the orbitals or slight distortion can give a site a gradient or an asymmetry that the structure's symmetry forbids. Where it makes a site's atoms differ, the largest is given. An NQR line leaves out the hyperfine field of that order, which would split it.", "The remaining notes are on the crystal's structure and ground state.", "In our tests on oxides, the gap in r²SCAN with a U missed measured ones by 0.5 eV on average, and was about as often too wide as too narrow.", "r²SCAN+U can choose the wrong magnetic order, or give one to a crystal that really has none."], "caution": "The crystal's structure or ground state is in some doubt; see the notes after the results.", "structure": {"cell": {"a": 5.868, "c": 14.514}, "sites": [["Ba", "2b", 0, 0, 0.25], ["Ba", "4f", "1/3", "2/3", 0.0877], ["Co", "2a", 0, 0, 0], ["Sb", "4f", "1/3", "2/3", 0.6518], ["O", "6h", 0.5186, 0.0372, 0.25], ["O", "12k", 0.1696, 0.3392, 0.5844]], "relaxed_in": "r²SCAN+U (U = 2.3 eV on Co)", "starting_structure": "a measured one from the Crystallography Open Database"}, "values": {"sites": {"Ba1": {"Vzz_1e21_V_per_m2": -0.69, "asymmetry": 0.01, "isotope": "137Ba", "quadrupole_coupling_size_MHz": 3.96, "highest_NQR_line_MHz": 1.98}, "Ba2": {"Vzz_1e21_V_per_m2": 5.47, "asymmetry": 0.0, "isotope": "137Ba", "quadrupole_coupling_size_MHz": 31.2, "highest_NQR_line_MHz": 15.6}, "Co": {"Vzz_1e21_V_per_m2": 8.43, "asymmetry": 0.0, "isotope": "59Co", "quadrupole_coupling_size_MHz": 85.6, "highest_NQR_line_MHz": 18.3}, "Sb": {"Vzz_1e21_V_per_m2": 1.6, "asymmetry": 0.07, "Vzz_axis": "along c", "isotope": "121Sb", "quadrupole_coupling_size_MHz": 21.1, "highest_NQR_line_MHz": 6.31}, "O1": {"Vzz_1e21_V_per_m2": -7.59, "asymmetry": 0.58, "isotope": "17O", "quadrupole_coupling_size_MHz": 4.7, "highest_NQR_line_MHz": 1.33}, "O2": {"Vzz_1e21_V_per_m2": 10.1, "asymmetry": 0.04, "isotope": "17O", "quadrupole_coupling_size_MHz": 6.26, "highest_NQR_line_MHz": 1.88}}}, "ground_state": {"method": "r²SCAN+U", "program": "dft", "energy_above_hull_meV_per_atom": 0, "magnetic_order": "antiferromagnetic"}, "notes_on_the_results": {"notes": ["Among the atoms of Sb, Vzz lies along 2 different directions.", "By Löwdin's projections, Sb's p orbital along the axis of Vzz holds 0.61 electrons, and the two across it 0.61 each on average. These counts move charge from anions to cations, so they compare only between sites with like neighbours, and to about 0.03 electron. In our tests an imbalance of under 0.2 electron followed the gradient poorly.", "The remaining notes are on the crystal's structure and ground state.", "The electrons with a U may settle in several states, and this is the lowest that a search found in this cell."]}, "run_times": {"this_property": ["r²SCAN+U single point with electric field gradients (60 atoms, 72 k-points, spin-polarised): 2.3 min on 16 vCPUs (AMD EPYC).", "r²SCAN+U single point (60 atoms, 72 k-points, spin-polarised): 3.8 min on 16 vCPUs (AMD EPYC).", "Together these used 98 vCPU-minutes."]}}